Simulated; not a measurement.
{"formula": "Pd9Ga2Bi", "space_group": "P4/mmm", "property": "orbital make-up of the electronic states", "method": {"name": "r²SCAN, with Löwdin's projections of the states", "program": "our DFT code", "known_error": "In our tests on 61 crystals, our DFT code and VASP agreed within 0.05 eV on a centre and 1 point on a share nine times in ten, but another choice of orbitals often changes a share by 10 to 60% of itself, and typically moves a centre by 0.1 eV, or by 0.3 for an early metal's d and 0.7 for a metal's p."}, "notes": ["Our DFT code projects the states on free atoms' orbitals, made orthogonal by Löwdin's method, and our own script averages over energy, so counts and shares are approximate.", "A shell's centre is the mean energy of the middle 80% of its filled states, over all its element's atoms, and its marks are the means around their 10% and 90% points. Its count includes its share of the bonds, so a formally empty shell has one too.", "Energies are from the Fermi level, and states are counted down to −12 eV, or −17 for Ga 4s, Ga 4p, Bi 6s and Bi 6p. A shell may have gaps between its marks, so its centre is a mean and needn't be a level. Weight in a distant band can pull a mark far out, and the centre too.", "Densities of states are of both spins, and are converged to about 5%, except beside narrow peaks and in dips. Those at the Fermi level are averaged over about 0.1 eV, so beside a steep edge they take in its tail.", "The rest of the states lies in shells that aren't named, such as most elements' outer s, or in no orbital, as between the atoms. Most metals' empty p shells aren't projected on, so their neighbours' counts and shares take in part of that weight.", "These states are calculated without spin–orbit coupling, which would split Bi 6p."], "structure": {"cell": {"a": 3.981, "c": 11.731}, "sites": [["Pd", "1a", 0, 0, 0], ["Pd", "2e", 0, 0.5, 0.5], ["Pd", "2g", 0, 0, 0.3395], ["Pd", "4i", 0, 0.5, 0.1808], ["Ga", "2h", 0.5, 0.5, 0.3438], ["Bi", "1c", 0.5, 0.5, 0]], "relaxed_in": "r²SCAN", "starting_structure": "a calculated one from the Alexandria database"}, "values": {"filled_shells": {"Pd 4d": {"electrons_per_atom": 9.3, "centre_eV": -2.66, "lower_mark_eV": -4.6, "upper_mark_eV": -0.8}, "Ga 4s": {"electrons_per_atom": 1.2, "centre_eV": -6.33, "lower_mark_eV": -8.2, "upper_mark_eV": -0.6}, "Ga 4p": {"electrons_per_atom": 1.9, "centre_eV": -3.79, "lower_mark_eV": -5.7, "upper_mark_eV": -1.3}, "Bi 6s": {"electrons_per_atom": 1.7, "centre_eV": -11.13, "lower_mark_eV": -12.6, "upper_mark_eV": -1.9}, "Bi 6p": {"electrons_per_atom": 2.9, "centre_eV": -4.59, "lower_mark_eV": -6.1, "upper_mark_eV": -1.5}}, "states_at_the_fermi_level_per_eV_per_atom": 0.68, "mean_states_per_eV_per_atom_in_ranges_from_the_fermi_level": {"−1.5 to 0 eV": 1.24, "−0.3 to 0 eV": 0.86, "0 to 0.3 eV": 0.33, "0 to 1.5 eV": 0.32}, "shares_at_the_fermi_level_percent": {"Pd 4d": 79, "Ga 4s": 5, "Ga 4p": 4, "Bi 6p": 3, "the rest": 9}, "states_at_the_fermi_level_per_eV_per_atom_of_its_element": {"Pd 4d": 0.72, "Ga 4s": 0.19, "Ga 4p": 0.17, "Bi 6s": 0.024, "Bi 6p": 0.24}}, "ground_state": {"method": "r²SCAN", "program": "our DFT code", "energy_above_hull_meV_per_atom": 32, "magnetic_order": "none"}, "notes_on_the_results": {"notes": ["Within 1.5 eV of the Fermi level the density of states, per eV and atom and averaged over about 0.1 eV, is highest (2.02) at the lower end of that range. Within 1.5 eV of the Fermi level it is lowest (0.11) at +0.35 eV."]}, "run_times": {"this_property": ["Our DFT code, r²SCAN single point with density of states (12 atoms, 243 k-points, 1,734-point k-mesh for the density of states): 22 s on 16 vCPUs (AMD EPYC)."]}}